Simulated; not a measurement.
{"series": "Ions by the loss of F from TiF2(OH)ₙ, in the gas", "what_changes": "the number of OH ligands, n", "about": "These values are gathered from the members' own records, and the series may have further members that aren't given here. A pair of members is compared in the methods that have both. The methods disagree on it if two put it in opposite orders, each by more than any stated margin, and it's otherwise too close to tell if one is within that margin. Signs are counted likewise. A percentage is null where the mean size is within the margin. Agreement between methods doesn't show that they're right.", "quantities": [{"quantity": "the threshold at 0 K of dissociative attachment, with the electron on what is lost, in eV", "methods_and_checks": ["A threshold is the least energy that an electron has to bring for the parts at rest, with no barrier or resonance calculated, and a negative one means that the step gives out energy. Single points in PySCF, in a triple-zeta basis with diffuse functions (quadruple zeta for CCSD(T)), on ωB97X-D3(BJ) structures, with a shared spin–orbit shift and, unless the value is vertical, zero-point energy. A member may never have been made. Each ion has the lowest form that any start reached. Other isomers weren't searched for, and may lie lower. Thresholds of attachment aren't checked against measurements."], "members": [{"member": "e⁻ + TiF2 → TiF + F⁻", "ωB97M-V": 3.06, "PBE0-D3(BJ)": 3.04, "r²SCAN-D4": 3.16, "B2GP-PLYP-D3(BJ)": 3.1, "CCSD(T)": 3.24}, {"member": "e⁻ + TiF2(OH) → TiF(OH) + F⁻", "ωB97M-V": 2.99, "PBE0-D3(BJ)": 3.01, "r²SCAN-D4": 3.18, "B2GP-PLYP-D3(BJ)": 2.97, "CCSD(T)": 3.14}, {"member": "e⁻ + TiF2(OH)2 → TiF(OH)2 + F⁻", "ωB97M-V": 2.27, "PBE0-D3(BJ)": 2.42, "r²SCAN-D4": 2.75, "B2GP-PLYP-D3(BJ)": 2.39, "CCSD(T)": 2.45}], "agreement": {"margin": 0.05, "all methods": {"on_each_member's_sign": {"agree": 3, "disagree": 0}, "on_each_pair's_order": {"agree": 2, "disagree": 0, "too_close_to_tell": 1}}, "PBE0-D3(BJ) against ωB97M-V": {"on_each_member's_sign": {"agree": 3, "disagree": 0}, "on_each_pair's_order": {"agree": 2, "disagree": 0, "too_close_to_tell": 1}, "mean_difference": 0.05, "mean_absolute_difference_as_percent_of_the_mean_size": 2.3, "mean_absolute_difference_in_changes_between_members_as_percent_of_their_mean_size": 21.5}, "r²SCAN-D4 against ωB97M-V": {"on_each_member's_sign": {"agree": 3, "disagree": 0}, "on_each_pair's_order": {"agree": 2, "disagree": 0, "too_close_to_tell": 1}, "mean_difference": 0.257, "mean_absolute_difference_as_percent_of_the_mean_size": 9.3, "mean_absolute_difference_in_changes_between_members_as_percent_of_their_mean_size": 48.1}, "B2GP-PLYP-D3(BJ) against ωB97M-V": {"on_each_member's_sign": {"agree": 3, "disagree": 0}, "on_each_pair's_order": {"agree": 3, "disagree": 0}, "mean_difference": 0.0467, "mean_absolute_difference_as_percent_of_the_mean_size": 2.2, "mean_absolute_difference_in_changes_between_members_as_percent_of_their_mean_size": 17.7}, "CCSD(T) against ωB97M-V": {"on_each_member's_sign": {"agree": 3, "disagree": 0}, "on_each_pair's_order": {"agree": 3, "disagree": 0}, "mean_difference": 0.17, "mean_absolute_difference_as_percent_of_the_mean_size": 6.1, "mean_absolute_difference_in_changes_between_members_as_percent_of_their_mean_size": 3.8}}}, {"quantity": "the threshold at 0 K of dissociative ionisation, in eV", "methods_and_checks": ["A threshold is the least energy that an electron has to bring for the parts at rest, with no barrier or resonance calculated, and a negative one means that the step gives out energy. Single points in PySCF, in a triple-zeta basis with diffuse functions (quadruple zeta for CCSD(T)), on ωB97X-D3(BJ) structures, with a shared spin–orbit shift and, unless the value is vertical, zero-point energy. A member may never have been made. Each ion has the lowest form that any start reached. Other isomers weren't searched for, and may lie lower. The check that follows covers only the members that are marked as within it. On 16 measured thresholds of dissociative ionisation (of halomethanes, three hydrides and three carbonyls), ωB97M-V is off by a mean of 0.25 eV (2.1%), which passes the limit of 3% that was set beforehand, as do its trends."], "members": [{"member": "e⁻ + TiF2 → TiF⁺ + F + 2 e⁻", "ωB97M-V": 13.21, "PBE0-D3(BJ)": 13.26, "r²SCAN-D4": 13.58, "B2GP-PLYP-D3(BJ)": 13.34, "CCSD(T)": 13.51}, {"member": "e⁻ + TiF2(OH) → TiF(OH)⁺ + F + 2 e⁻", "ωB97M-V": 13.58, "PBE0-D3(BJ)": 13.53, "r²SCAN-D4": 13.76, "B2GP-PLYP-D3(BJ)": 13.63, "CCSD(T)": 13.8}, {"member": "e⁻ + TiF2(OH)2 → TiF(OH)2⁺ + F + 2 e⁻", "ωB97M-V": 13.67, "PBE0-D3(BJ)": 13.57, "r²SCAN-D4": 13.73, "B2GP-PLYP-D3(BJ)": 13.64, "CCSD(T)": 13.75}], "agreement": {"margin": 0.05, "all methods": {"on_each_member's_sign": {"agree": 3, "disagree": 0}, "on_each_pair's_order": {"agree": 2, "disagree": 0, "too_close_to_tell": 1}}, "PBE0-D3(BJ) against ωB97M-V": {"on_each_member's_sign": {"agree": 3, "disagree": 0}, "on_each_pair's_order": {"agree": 2, "disagree": 0, "too_close_to_tell": 1}, "mean_difference": -0.0333, "mean_absolute_difference_as_percent_of_the_mean_size": 0.5, "mean_absolute_difference_in_changes_between_members_as_percent_of_their_mean_size": 32.6}, "r²SCAN-D4 against ωB97M-V": {"on_each_member's_sign": {"agree": 3, "disagree": 0}, "on_each_pair's_order": {"agree": 2, "disagree": 0, "too_close_to_tell": 1}, "mean_difference": 0.203, "mean_absolute_difference_as_percent_of_the_mean_size": 1.5, "mean_absolute_difference_in_changes_between_members_as_percent_of_their_mean_size": 67.4}, "B2GP-PLYP-D3(BJ) against ωB97M-V": {"on_each_member's_sign": {"agree": 3, "disagree": 0}, "on_each_pair's_order": {"agree": 2, "disagree": 0, "too_close_to_tell": 1}, "mean_difference": 0.05, "mean_absolute_difference_as_percent_of_the_mean_size": 0.5, "mean_absolute_difference_in_changes_between_members_as_percent_of_their_mean_size": 34.8}, "CCSD(T) against ωB97M-V": {"on_each_member's_sign": {"agree": 3, "disagree": 0}, "on_each_pair's_order": {"agree": 2, "disagree": 0, "too_close_to_tell": 1}, "mean_difference": 0.2, "mean_absolute_difference_as_percent_of_the_mean_size": 1.5, "mean_absolute_difference_in_changes_between_members_as_percent_of_their_mean_size": 47.8}}}, {"quantity": "the threshold at 0 K of dissociative attachment, with the electron on what remains, in eV", "methods_and_checks": ["A threshold is the least energy that an electron has to bring for the parts at rest, with no barrier or resonance calculated, and a negative one means that the step gives out energy. Single points in PySCF, in a triple-zeta basis with diffuse functions (quadruple zeta for CCSD(T)), on ωB97X-D3(BJ) structures, with a shared spin–orbit shift and, unless the value is vertical, zero-point energy. A member may never have been made. Each ion has the lowest form that any start reached. Other isomers weren't searched for, and may lie lower. Thresholds of attachment aren't checked against measurements."], "members": [{"member": "e⁻ + TiF2 → TiF⁻ + F", "ωB97M-V": 5.43, "PBE0-D3(BJ)": 5.45, "r²SCAN-D4": 5.72, "B2GP-PLYP-D3(BJ)": 5.54, "CCSD(T)": 5.5}, {"member": "e⁻ + TiF2(OH) → TiF(OH)⁻ + F", "note": "In the reference determinant of B2GP-PLYP-D3(BJ), TiF(OH)⁻ is a mixture of spins (⟨S²⟩ is 1.01, against 0.75 for a pure doublet), which makes B2GP-PLYP-D3(BJ) less sure.", "ωB97M-V": 5.56, "PBE0-D3(BJ)": 5.67, "r²SCAN-D4": 5.94, "B2GP-PLYP-D3(BJ)": 5.69, "CCSD(T)": 5.69}, {"member": "e⁻ + TiF2(OH)2 → TiF(OH)2⁻ + F", "note": "In the reference determinant of CCSD(T), TiF(OH)2⁻ is a mixture of spins (⟨S²⟩ is 0.47, against 0.00 for a pure singlet), which makes CCSD(T) less sure.", "ωB97M-V": 5.2, "PBE0-D3(BJ)": 5.34, "r²SCAN-D4": 5.69, "B2GP-PLYP-D3(BJ)": 5.41, "CCSD(T)": 5.38}], "agreement": {"margin": 0.05, "all methods": {"on_each_member's_sign": {"agree": 3, "disagree": 0}, "on_each_pair's_order": {"agree": 2, "disagree": 0, "too_close_to_tell": 1}}, "PBE0-D3(BJ) against ωB97M-V": {"on_each_member's_sign": {"agree": 3, "disagree": 0}, "on_each_pair's_order": {"agree": 3, "disagree": 0}, "mean_difference": 0.09, "mean_absolute_difference_as_percent_of_the_mean_size": 1.7, "mean_absolute_difference_in_changes_between_members_as_percent_of_their_mean_size": 33.3}, "r²SCAN-D4 against ωB97M-V": {"on_each_member's_sign": {"agree": 3, "disagree": 0}, "on_each_pair's_order": {"agree": 2, "disagree": 0, "too_close_to_tell": 1}, "mean_difference": 0.387, "mean_absolute_difference_as_percent_of_the_mean_size": 7.2, "mean_absolute_difference_in_changes_between_members_as_percent_of_their_mean_size": 55.6}, "B2GP-PLYP-D3(BJ) against ωB97M-V": {"on_each_member's_sign": {"agree": 3, "disagree": 0}, "on_each_pair's_order": {"agree": 3, "disagree": 0}, "mean_difference": 0.15, "mean_absolute_difference_as_percent_of_the_mean_size": 2.8, "mean_absolute_difference_in_changes_between_members_as_percent_of_their_mean_size": 27.8}, "CCSD(T) against ωB97M-V": {"on_each_member's_sign": {"agree": 3, "disagree": 0}, "on_each_pair's_order": {"agree": 3, "disagree": 0}, "mean_difference": 0.127, "mean_absolute_difference_as_percent_of_the_mean_size": 2.3, "mean_absolute_difference_in_changes_between_members_as_percent_of_their_mean_size": 30.6}}}]}